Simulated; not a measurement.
{"material": "amorphous Hf₆₄La₂₅Zr₁₁ oxynitride with 34% N", "family": "amorphous high-κ oxides", "design": {"base": "Hf", "second": "La", "second_percent": 25, "third": "Zr", "third_percent": 11, "fourth": null, "fourth_percent": 0, "nitrogen": 34}, "nominal_atomic_percent": {"Hf": 24.59, "La": 9.61, "N": 20.94, "O": 40.64, "Zr": 4.23}, "method": "One cell of this glass, which learned potentials quenched from the melt and DFT then relaxed. One cell's values scatter about the glass's. Springs kept the hot anions from pairing. So fast a quench leaves more disorder than a real glass has, and the composition may really crystallise or unmix. VASP then calculated the cells in r²SCAN+rVV10 at one k-point, without spin. A cell counts as relaxed if no force is over 0.15 eV/Å. A learned potential proposes how the ions follow a strain or a field, and directions in which it slides are pinned. That can leave one cell's modulus a fifth too high. The moduli are Voigt's averages, an upper bound. Neighbours are counted within 1.32 times the cation's usual distance to its three nearest anions, and their means are over the cations. The mean bond length averages each kind of bond's median. The formation energy is from the elements' crystals and molecules, whose runs had their own cutoff and k-meshes, with no correction. The electrons' responses are plain r²SCAN's. The spectrum is of independent electrons on a finer mesh, with the empty bands raised by HSE06's shift. Tauc's line is fitted where α is 30,000 to 200,000 per cm, and no gap is given where it ends well below the cells' lowest transitions. The index is at 633 nm, from ε∞ in a finite field, with that spectrum's dispersion.", "check_against_measurements": {"summary": "Against measurements on dense films and bulk glasses of oxides and oxynitrides, this method's mean error, and its root-mean-square error in a change, were: density 1% low and 5% (45 cases); Young's modulus 18% low and 21% (29 cases); index 1% high and 3% (34 cases); dielectric constant κ 3% low and 37% (76 cases); Tauc gap 13% low and 23% (31 cases, and 1 with no value). Over amorphous materials of all sorts, they were 1% high and 2% for 50 bond lengths, and 1% high and 13% for 53 coordination numbers. No formation energy or thermal conductivity was compared.", "properties": {"density": {"bar": "met", "least_change_taken_as_resolved": "12%"}, "Young's modulus": {"bar": "missed, with an error in a change of 21% (23% among films), against a bar of 11% and 64% for predicting no change", "least_change_taken_as_resolved": "26%"}, "refractive index": {"bar": "missed, with an error in a change of 4.1% among films, against a bar of 3.5% and 19% for predicting no change", "least_change_taken_as_resolved": "7%"}, "dielectric constant κ": {"bar": "missed, with an error in a change of 37% (45% among films), against a bar of 15% and 90% for predicting no change", "least_change_taken_as_resolved": "57%"}, "Tauc gap": {"bar": "missed, with an error in a change of 23%, against a bar of 9% and 39% for predicting no change", "least_change_taken_as_resolved": "26%"}, "mean bond length": {"bar": "missed, with an error in a change of 2.7% among films, against a bar of 2% and 22% for predicting no change", "least_change_taken_as_resolved": "4%"}, "mean coordination number": {"bar": "missed, with an error in a change of 13% (15% among films), against a bar of 10% and 69% for predicting no change", "least_change_taken_as_resolved": "17%"}}}, "atoms_in_the_cell": {"Hf": 23, "La": 10, "N": 20, "O": 39, "Zr": 4}, "density_g_per_cm3": 8.485, "youngs_modulus_gpa": 138.489, "mean_coordination": 6.189, "mean_bond_length_angstrom": 2.244, "formation_energy_ev_per_atom": -3.012, "bulk_modulus_gpa": 135.605, "shear_modulus_gpa": 52.072, "failures": [], "structure_from_the_learned_potential": {"cubic_cell_side_angstrom": 11.003, "positions_angstrom": {"Hf": [[9.509, 8.7, 10.998], [4.047, 7.023, 2.598], [9.141, 5.712, 9.383], [1.515, 7.431, 0.079], [0.246, 2.695, 9.477], [4.625, 2.241, 6.567], [6.339, 2.23, 9.965], [6.013, 5.104, 8.076], [7.397, 10.733, 5.404], [1.427, 7.724, 4.679], [8.406, 0.314, 1.267], [10.048, 10.005, 3.553], [5.445, 10.316, 8.209], [3.234, 1.399, 9.949], [4.154, 9.941, 5.043], [0.235, 7.972, 7.991], [4.481, 9.887, 0.573], [8.125, 2.663, 7.429], [3.753, 7.591, 8.816], [6.641, 7.438, 10.468], [3.108, 4.276, 4.186], [8.589, 10.74, 8.639], [8.135, 4.105, 0.895]], "La": [[10.977, 4.845, 6.015], [6.817, 4.693, 4.311], [0.78, 4.04, 1.479], [1.036, 0.038, 6.89], [9.592, 6.62, 2.621], [9.523, 2.191, 4.061], [8.131, 7.674, 6.44], [4.207, 4.577, 0.364], [5.672, 1.593, 2.5], [1.941, 0.631, 3.155]], "N": [[5.025, 8.838, 9.82], [10.015, 6.385, 7.511], [1.264, 0.846, 9.226], [7.529, 3.926, 9.119], [3.456, 8.121, 4.19], [7.823, 0.662, 3.375], [3.021, 5.235, 2.294], [8.255, 6.331, 0.242], [7.609, 2.062, 0.562], [6.979, 1.13, 8.401], [9.35, 4.175, 2.493], [7.264, 9.737, 7.296], [2.331, 3.309, 10.114], [2.751, 0.134, 0.556], [8.647, 9.219, 4.727], [1.273, 8.644, 6.385], [4.004, 5.913, 7.59], [8.888, 9.076, 1.905], [4.354, 8.768, 7.005], [9.5, 10.729, 10.556]], "O": [[0.222, 2.079, 0.428], [3.166, 8.145, 1.056], [10.591, 7.242, 9.938], [10.041, 4.205, 10.421], [5.274, 6.055, 9.891], [6.262, 3.463, 6.588], [4.714, 3.372, 8.691], [5.447, 0.491, 5.798], [1.539, 3.088, 3.622], [5.131, 0.339, 10.114], [4.142, 10.805, 3.069], [10.765, 6.561, 4.562], [0.516, 6.316, 1.35], [10.346, 0.506, 2.132], [7.855, 8.945, 9.844], [1.922, 8.399, 9.17], [0.768, 4.047, 8.022], [2.576, 6.047, 9.916], [4.777, 5.747, 4.139], [5.718, 7.748, 1.541], [2.332, 5.835, 5.291], [6.364, 10.367, 1.396], [3.894, 0.837, 7.941], [6.015, 9.263, 4.549], [4.712, 2.398, 0.366], [10.991, 0.458, 4.726], [0.762, 9.077, 3.35], [4.655, 2.923, 4.364], [9.747, 1.763, 8.338], [7.472, 6.873, 3.64], [8.551, 1.201, 6.046], [0.472, 9.109, 0.498], [8.873, 3.844, 5.817], [7.376, 6.621, 8.617], [6.304, 6.144, 6.248], [2.705, 0.304, 5.303], [6.385, 4.244, 1.913], [2.989, 3.38, 6.438], [10.133, 9.605, 7.889]], "Zr": [[0.635, 0.111, 0.041], [7.074, 8.778, 2.923], [4.375, 6.913, 5.866], [2.741, 4.375, 8.37]]}}, "structure_relaxed_by_dft": {"cubic_cell_side_angstrom": 10.979, "positions_angstrom": {"Hf": [[9.458, 8.629, 10.942], [4.025, 7.061, 2.577], [9.112, 5.733, 9.336], [1.508, 7.434, 0.073], [0.16, 2.7, 9.461], [4.404, 2.048, 6.244], [6.286, 2.222, 10.003], [5.952, 5.041, 8.11], [7.476, 10.689, 5.357], [1.426, 7.62, 4.706], [8.473, 0.355, 1.248], [10.107, 9.953, 3.53], [5.491, 10.275, 8.294], [3.195, 1.427, 9.954], [4.239, 9.878, 4.992], [0.235, 7.962, 7.939], [4.436, 9.959, 0.69], [7.966, 2.614, 7.377], [3.754, 7.568, 8.847], [6.606, 7.481, 10.419], [3.016, 4.364, 4.088], [8.637, 10.764, 8.576], [8.154, 4.138, 0.912]], "La": [[10.903, 4.738, 6.078], [6.832, 4.701, 4.246], [0.734, 4.062, 1.397], [1.178, 0.013, 6.886], [9.665, 6.692, 2.705], [9.655, 2.19, 4.084], [8.046, 7.627, 6.398], [4.259, 4.546, 0.419], [5.785, 1.568, 2.577], [2.068, 0.803, 3.113]], "N": [[4.989, 8.856, 9.85], [9.943, 6.4, 7.451], [1.275, 0.894, 9.191], [7.499, 3.888, 9.059], [3.423, 8.116, 4.193], [8.047, 0.666, 3.379], [2.906, 5.324, 2.265], [8.287, 6.463, 0.228], [7.595, 2.104, 0.616], [6.949, 1.067, 8.472], [9.288, 4.176, 2.546], [7.257, 9.737, 7.235], [2.265, 3.304, 10.226], [2.685, 0.189, 0.588], [8.685, 9.142, 4.671], [1.303, 8.662, 6.344], [3.959, 5.887, 7.597], [8.89, 9.087, 1.885], [4.4, 8.754, 6.97], [9.474, 10.698, 10.51]], "O": [[0.067, 2.086, 0.391], [3.136, 8.191, 1.071], [10.584, 7.228, 9.847], [9.928, 4.223, 10.446], [5.24, 6.088, 9.883], [6.043, 3.292, 6.615], [4.707, 3.484, 9.038], [5.584, 0.592, 5.335], [1.417, 3.146, 3.605], [5.068, 0.376, 10.153], [4.153, 10.63, 2.897], [10.767, 6.391, 4.63], [0.403, 6.301, 1.224], [10.524, 0.431, 2.081], [7.817, 8.988, 9.765], [1.917, 8.377, 9.128], [0.718, 4.184, 8.152], [2.597, 6.047, 9.942], [4.723, 5.74, 4.105], [5.706, 7.758, 1.537], [2.315, 5.799, 5.343], [6.426, 10.409, 1.418], [3.986, 0.813, 7.864], [6.065, 9.177, 4.531], [4.699, 2.339, 0.577], [0.207, 0.382, 4.664], [0.555, 8.647, 3.238], [4.396, 2.863, 4.186], [9.664, 1.825, 8.347], [7.472, 6.824, 3.625], [8.66, 1.107, 6.128], [0.437, 9.088, 0.444], [8.738, 3.787, 5.776], [7.327, 6.584, 8.607], [6.261, 6.027, 6.248], [2.963, 0.486, 5.32], [6.365, 4.321, 1.889], [2.882, 3.307, 6.572], [10.183, 9.626, 7.846]], "Zr": [[0.594, 0.115, 0.052], [7.096, 8.734, 2.861], [4.37, 6.866, 5.886], [2.726, 4.362, 8.453]]}}, "run_times": ["melt and quench on the learned potential PET-MAD-S 1.6 (with VASP's single points, to correct its pressure), 6 runs (96 to 104 atoms): 5,338 to 5,751 s each on 4 vCPUs (AMD EPYC).", "r²SCAN+rVV10 relaxation in VASP, 6 runs (96 to 104 atoms): 574 to 2,269 s each on 16 vCPUs (AMD EPYC, Intel Xeon).", "r²SCAN response to a field in VASP, 4 runs (96 to 104 atoms): 2,860 to 5,874 s each on 16 vCPUs (AMD EPYC).", "r²SCAN+rVV10 force constants in VASP, 4 runs (96 to 104 atoms): 725 to 1,148 s each on 16 vCPUs (AMD EPYC, Intel Xeon).", "r²SCAN+rVV10 elastic constants in VASP, 6 runs (96 to 104 atoms): 2,199 to 5,949 s each on 16 vCPUs (AMD EPYC, Intel Xeon).", "HSE06 levels in VASP, 4 runs (96 to 104 atoms): 369 to 770 s each on 16 vCPUs (AMD EPYC).", "r²SCAN optical spectrum in VASP, 4 runs (96 to 104 atoms): 1,157 to 1,873 s each on 16 vCPUs (AMD EPYC)."]}